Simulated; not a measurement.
{"formula": "Sr2MnTiO5", "space_group": "Ima2", "property": "magnetic ground state among collinear orders", "method": {"name": "r²SCAN+U (U = 1.7 eV on Mn and 1.4 eV on Ti)", "program": "dft", "known_error": "On oxides and halides with a U in our tests, it told rightly whether a magnet has a net moment or is an antiferromagnet in 158 of 184, missed measured ordered moments by 0.3 μB on average, and gave an order to 10 of 11 that really have none. Its competing phases and elements may have used one too. Put on one zero, their energies agreed within 0.13 meV per atom in nine of ten, but about one magnetic run in fifty ended in another state."}, "notes": ["The moments are spins alone, and a site's is that within a sphere whose radius is about 0.4 of its atom's shortest bond.", "In our tests on oxides of divalent Mn or Ni, the gap in r²SCAN with a U was mostly too narrow, by up to 1.8 eV."], "caution": "Some of these results are doubtful; see the notes after them.", "structure": {"cell": {"a": 15.899, "b": 5.599, "c": 5.548}, "sites": [["Sr", "8c", 0.113, 0.0101, 0], ["Mn", "4b", 0.25, 0.5572, 0.028], ["Ti", "4a", 0, 0, 0.4986], ["O", "4b", 0.25, 0.6088, 0.3879], ["O", "8c", 0.0069, 0.7464, 0.2439], ["O", "8c", 0.1241, 0.0329, 0.4828]], "relaxed_in": "r²SCAN+U (U = 1.7 eV on Mn and 1.4 eV on Ti)", "starting_structure": "a calculated one from the Materials Project"}, "values": {"magnetic_order": "antiferromagnetic", "kind_of_order_is_decided_in_this_method": true, "net_moment_μB_per_formula_unit": 0.0, "site_moments_μB": {"Mn": [3.93, -3.93], "Ti": [0.03, -0.03, 0.0]}, "list_of_orders": [{"order": "the ground state's order (spins opposed in all of the Mn–Mn pairs at 3.52 Å, none at 4.41 Å and half at 7.98 Å)", "energy_meV_per_magnetic_atom": -38}, {"order": "spins opposed in all of the Mn–Mn pairs at 3.52 Å, all at 4.41 Å and none at 7.98 Å", "energy_meV_per_magnetic_atom": -36}, {"order": "spins opposed in all of the Mn–Mn pairs at 3.52 Å, all at 4.41 Å and all at 7.98 Å", "energy_meV_per_magnetic_atom": -36}, {"order": "spins opposed in half of the Mn–Mn pairs at 3.52 Å, half at 4.41 Å and none at 7.98 Å", "energy_meV_per_magnetic_atom": -25}, {"order": "parallel spins", "energy_meV_per_magnetic_atom": 0}]}, "ground_state": {"method": "r²SCAN+U", "program": "dft", "energy_above_hull_meV_per_atom": 42}, "notes_on_the_results": {"notes": ["By their coarse meshes of k-points, the list's energies can be several meV off.", "Spins are opposed in all of the Mn–Mn pairs at 3.52 Å and in none at 4.42 Å. The spins form (110) layers 2.0 to 3.2 Å apart, two up and two down.", "This is the lowest state found from nine collinear starts. The list's distances and energies, per Mn, are from rougher runs with fewer k-points, on the structure relaxed from parallel spins. With the two compared states relaxed and with the full k-points, this state lies 40 meV per Mn below parallel spins. The list leaves out further states, from −25 up."]}}